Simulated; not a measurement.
{"reaction": "[Ti(H₂O)₇]⁴⁺ + Cl⁻ ⇌ [TiCl(H₂O)₅]³⁺ + 2 H₂O", "what": "Binding of Cl⁻, to give Ti(IV) with 1 × chloride, at a net charge of +3", "ligand": {"name": "chloride", "as_a_neutral_molecule": "HCl", "SMILES_without_its_movable_protons,_and_with_its_donors_numbered": "[Cl-:1]"}, "about": "An equilibrium in water at 25 °C and infinite dilution, of the sort that decides what wet etches, cleans and polishes dissolve and keep in solution. A complex here has one central atom, and is given in its lowest form found, with whatever number of bound waters that has. Ions and ligands are crossed to fill series, so many of these species would really precipitate, polymerise or react further, or form too slowly to be seen, and none of that is considered.", "series": ["Binding of Cl⁻, to give M(IV) with 1 × chloride, at a net charge of +3", "Binding of L, with a charge of −1, to give Ti(IV) with 1 × L, at a net charge of +3", "Binding of Cl⁻, to give Ti(IV) with n × chloride, at a net charge of +4 − n"], "method": {"solvent": "There are two models of the water, both inside a continuum. The fuller one gives each solute 12 explicit outer waters, beyond any that are bound to its centre. The other has no outer waters. The continuum has no hydrogen bonds, and hydrates small or highly charged ions too weakly, so without outer waters a reaction that neutralises charge is often too favourable by many powers of ten.", "structures": "The learned potential OrbMol-v2, with a cheap continuum and corrections from DFT, searched the number of bound waters, the donors, the protons' places, the shape and the conformation. The lowest forms were then relaxed in B3LYP-D4 by PySCF, in C-PCM water with SMD's radii, with def2-SVP on H to F, def2-TZVP on heavier atoms (less the main groups' f functions), and diffuse functions on N, chalcogens and halogens. They were ranked by their free energy in ωB97M-V, the main method, less 8 kJ/mol for each bound water, which is our estimate of its gain from outer waters. The lowest was given outer waters, as were any close second and any likely form with one or two more bound waters, which may last only among outer ones. The lowest of those was then taken, by that method and the potential's vibrations, or by DFT's own where those were in doubt. It's used in every method. The model with no outer waters uses the form from which that cluster was begun, which needn't be its own lowest. Except under its clusters, a species is described below as it is with no outer waters.", "outer_waters": "The learned potential searched about 250 arrangements of the outer waters on that form, and B3LYP-D4 relaxed the whole of the likeliest cluster in which the solute keeps its protons and ligands. Its vibrations are from one-sided differences of DFT's forces, less the potential's estimate of their anharmonic error. A solute X has the chemical potential of X(H₂O)₁₂, less that of (H₂O)₁₂ at a twelfth of the liquid's concentration. One minimum so stands for the liquid's many arrangements. Bound waters may come off as it relaxes, which leaves more than 12 outer ones, and those further ones are subtracted at water's own chemical potential. The solute's conformation isn't searched again among the waters, so it may keep an inner hydrogen bond that they would really open. A free ligand, or an ion with only water's ligands, usually has the mean of two or three independent searches. Any CCSD(T) value with outer waters is ωB97M-V's, plus what CCSD(T) changes in the reaction without them, in which each proton is for this counted as H₃O⁺ less H₂O. There is none if a species has another form among the waters.", "free_energies": "All methods share the terms for nuclear motion: a rigid rotor with B3LYP-D4's unscaled harmonic vibrations, from differences of its forces, with Grimme's free-rotor entropy for modes under about 100 cm⁻¹. Small imaginary wavenumbers, which waters' nearly free turns often give, count as real. The terms include the spin's multiplicity and the symmetry number, which for a complex and its clusters is that of its donors on the nearest ideal polyhedron, halved if it's chiral and its ligand isn't. A linear complex has the whole molecule's, if that is larger. Other forms, conformers and orbital degeneracy aren't counted. Solutes are at 1 mol/L, and water is the pure liquid.", "stand_ins": "So it searched again, with a closed-shell element standing in for the centre, for the outer waters of [Ti(H₂O)₇]⁴⁺, and for the outer waters of [TiCl(H₂O)₅]³⁺. DFT relaxed both results with the real element, and the second was taken if it was clearly lower or a new form.", "energies": "Final energies are single points by PySCF, in the def2-TZVPD basis with density fitting, in SMD's continuum of water at 25 °C, with SMD18's radii for Br and I and at least 2 Å for each metal. Elements past Kr have def2's scalar-relativistic core potentials, and there is no other relativity, no spin–orbit coupling and no counterpoise correction. The second continuum is C-PCM, with 1.2 times the van der Waals radii (1.32 Å for H, and at least 2.4 Å for metals) and no surface tensions. The values in a vacuum are on the same structures. There most ions with two or more negative charges don't bind their last electrons, which only the basis holds in. CCSD(T) is a composite estimate of its basis limit in a vacuum, with ωB97M-V's solvation energy added: Hartree–Fock in quadruple zeta, MP2's correlation extrapolated from triple and quadruple zeta (both by PySCF), and Psi4's DLPNO-CCSD(T) less its local MP2 in triple zeta, with its normal cut-offs, but for a tight one on pairs and looser ones on triples. The bases are jun-cc-pV(n+d)Z for H, B to F and Al to Cl, cc-pwCVnZ for the d block, and aug-cc-pwCVnZ less its highest diffuse shell for the heavier p block, with core potentials from Cu on. The d block's outer cores and the heavier p block's d shells are correlated, and other cores are frozen. On 14 small reactions of ours, the local approximation was 0.014 eV (0.6% of their mean size) from canonical CCSD(T) on average, and at most 0.04 eV (3%), and bound every complex a little too weakly. The local approximation can err more for a metal's oxo ions than for other species. On seven such reactions it was within 0.04 eV of canonical CCSD(T) for four, and off by 1.0, 2.2 and 2.3 powers of ten for the rest, the last being for HMnO₄'s pKa with no outer waters, which it puts at −2.0 against the canonical −4.3 (about 50% off).", "water": "With outer waters, a water molecule's chemical potential is the step from (H₂O)₁₂ to (H₂O)₁₃, by the means of about 16 searches of each. Without them, it's that of one molecule in the continuum, at 55.34 mol/L.", "properties": "Charges, spins and Wiberg's bond orders are of ωB97M-V's orbitals in SMD, in intrinsic atomic orbitals that are built on the free atoms' Hartree–Fock orbitals. The frontier levels are that calculation's too, where the lowest empty one is often a diffuse state, and the dipole is about the centre of mass.", "tests": "Of 464 species that were searched again with twice the starts, 13 came out over 14 kJ/mol lower with outer waters, which is 2.5 powers of ten in a constant, and 13 as much higher. The largest fall was 25 kJ/mol. Of 925 searches of outer waters on ions that had several, 1 ended over 25 kJ/mol above their middle one, or the lower of two. Such a stray is left out, but wouldn't be noticed in a complex with a ligand, which nearly always has only one. In 189 reactions with no outer waters, ωB97M-V/def2-QZVPPD was 2.9 kJ/mol from the main method on average (4.2% of their free energies' mean size). In 189 reactions with no outer waters, ωB97M-V by Psi4 was 0.9 kJ/mol from the main method on average (1.3% of their free energies' mean size).", "runs": "The runs below include those on rival forms, whose warnings needn't apply to the forms that are used."}, "results": [{"model": "with 12 outer waters", "equation": "[Ti(H₂O)₇]⁴⁺ + Cl⁻ ⇌ [TiCl(H₂O)₅]³⁺ + 2 H₂O", "known_error": "Against 553 binding constants that were measured, or follow from measured constants, ωB97M-V's values with 12 outer waters were 2.5 powers of ten off on average (50% of their mean size), with a mean error of +1.8. The other methods' average misses were: PBE0-D3(BJ) 3.3, r²SCAN-D4 2.9, CCSD(T) 2.5 (on 131). Between like-charged cases that differ only in the ion or the ligand, the 2741 changes were off by 67% of their measured mean size, and 92% of the 1754 of a power of ten or more had the right sign. Within one oxidation state, the 2708 changes were off by 67% of their measured mean size, and 92% of the 1736 of a power of ten or more had the right sign. The check of ωB97M-V, whose marks were 2 powers of ten, 50% and 85%, was missed. For the 270 with a ligand that we class, like this one, as binding by one donor, the mean error was +0.3, with a standard deviation of 1.9. For the 3 with this case's charges, the mean error was +0.4. For the 39 with this ligand, the mean error was −1.0, with a standard deviation of 2.0. Too few have this ion to give an error for those.", "scatter": "Independent searches of one solute's outer waters scatter by about 6 kJ/mol, which here is a standard deviation of about 1.4 in the value.", "log₁₀ K of binding": {"ωB97M-V": 5.9, "PBE0-D3(BJ)": 9.5, "r²SCAN-D4": 7.5, "CCSD(T)": 14.6}, "agreement": "The 4 methods agree in sign, and span 8.7, or 147% of ωB97M-V's value. They share the structures and the model of the water, whose errors aren't in that spread."}, {"model": "with no outer waters", "equation": "[Ti(H₂O)₇]⁴⁺ + Cl⁻ ⇌ [TiCl(H₂O)₅]³⁺ + 2 H₂O", "known_error": "Against 553 binding constants that were measured, or follow from measured constants, ωB97M-V's values with no outer waters were 9.3 powers of ten off on average (185% of their mean size), with a mean error of +9.3. The other methods' average misses were: PBE0-D3(BJ) 10.0, r²SCAN-D4 10.1, LC-ωPBE-D3(BJ) 10.4, CCSD(T) 9.1 (on 188). Between like-charged cases that differ only in the ion or the ligand, the 2741 changes were off by 121% of their measured mean size, and 93% of the 1754 of a power of ten or more had the right sign. Within one oxidation state, the 2708 changes were off by 120% of their measured mean size, and 93% of the 1736 of a power of ten or more had the right sign. The check of ωB97M-V, whose marks were 2 powers of ten, 50% and 85%, was missed. For the 270 with a ligand that we class, like this one, as binding by one donor, the mean error was +6.9, with a standard deviation of 5.1. For the 3 with this case's charges, the mean error was +13.9. For the 39 with this ligand, the mean error was +8.3, with a standard deviation of 4.2. Too few have this ion to give an error for those.", "log₁₀ K of binding": {"ωB97M-V": 16.1, "PBE0-D3(BJ)": 18.5, "r²SCAN-D4": 17.2, "LC-ωPBE-D3(BJ)": 17.4, "CCSD(T)": 24.8}, "agreement": "The 5 methods agree in sign, and span 8.7, or 54% of ωB97M-V's value. They share the structures and the model of the water, whose errors aren't in that spread.", "in_another_continuum": {"ωB97M-V in C-PCM": 22.7}}], "free_energy's_parts_kJ_per_mol": {"ωB97M-V energy in a vacuum": -1640.1, "ωB97M-V SMD solvation": 1602.1, "B3LYP-D4 nuclear motion, with spin and symmetry": -53.9, "total with no outer waters": -91.9, "ωB97M-V change to the model with outer waters": 58.5, "total with 12 outer waters": -33.5}, "species": [{"species": "[Ti(H₂O)₇]⁴⁺", "spin": "singlet", "coordination_number": 7, "shape": "capped trigonal prismatic", "bonds_to_the_centre": [{"donor": "H₂O", "B3LYP-D4_lengths_Å": [1.991, 1.993, 2.023, 2.03, 2.052, 2.068, 2.07], "ωB97M-V_bond_orders": [0.56, 0.55, 0.55, 0.54, 0.49, 0.46, 0.48]}], "ωB97M-V_charges_e": {"Ti": 1.71, "H₂O, on average": 0.33}, "most_positive_proton": {"on": "O", "ωB97M-V_charge_e": 0.476, "B3LYP-D4_bond_length_Å": 0.976}, "ωB97M-V_levels_eV": {"highest filled": -13.579, "lowest empty": -2.742}, "ωB97M-V_dipole_D": 1.15, "ωB97M-V_SMD_solvation_energy_kJ_per_mol": -3389.5, "CCSD_T1_diagnostic": 0.0193, "B3LYP-D4_zero_point_energy_kJ_per_mol": 471.2, "symmetry_number": 2, "searched": {"relaxations by the learned potential": 264, "constitutions ranked by DFT": 7, "forms that DFT began to relax": 6}, "other_forms": [{"form": "[Ti(H₂O)₈]⁴⁺", "spin": "singlet", "shape": "square antiprismatic", "donors": {"H₂O": 8}, "free_energy_above_it_with_no_outer_waters_kJ_per_mol": {"ωB97M-V": 6.8, "PBE0-D3(BJ)": 11.6, "r²SCAN-D4": 2.9, "LC-ωPBE-D3(BJ)": 13.3}}], "forms_compared_with_outer_waters": {"about": "Each is from its own search, and as DFT left it. Their free energies are by ωB97M-V and the learned potential's vibrations, and are unsure by about 10 kJ/mol. ", "forms": [{"form": "[Ti(H₂O)₇]⁴⁺", "spin": "singlet", "shape": "capped trigonal prismatic", "donors": {"H₂O": 7}, "free_energy_kJ_per_mol": 0}, {"form": "[Ti(H₂O)₈]⁴⁺", "spin": "singlet", "shape": "square antiprismatic", "donors": {"H₂O": 8}, "free_energy_kJ_per_mol": 31}]}, "its_clusters_with_outer_waters": [{"hydrogen_bonds_given_to_the_outer_waters": 14, "hydrogen_bonds_taken_from_them": 0, "ωB97M-V_charge_on_them_e": 1.35, "B3LYP-D4_bonds_to_the_centre_Å": {"H₂O": [1.972, 2.012, 2.019, 2.029, 2.054, 2.079, 2.101]}, "ωB97M-V_chemical_potential_less_that_with_no_outer_waters_kJ_per_mol": -179.8}, {"hydrogen_bonds_given_to_the_outer_waters": 12, "hydrogen_bonds_taken_from_them": 0, "ωB97M-V_charge_on_them_e": 1.29, "B3LYP-D4_bonds_to_the_centre_Å": {"H₂O": [1.948, 1.992, 2.004, 2.041, 2.063, 2.076, 2.13]}, "ωB97M-V_chemical_potential_less_that_with_no_outer_waters_kJ_per_mol": -171.7}]}, {"species": "Cl⁻", "spin": "singlet", "ωB97M-V_most_negative_donor's_charge_e": -1.0, "ωB97M-V_levels_eV": {"highest filled": -8.9, "lowest empty": 2.17}, "ωB97M-V_dipole_D": 0.0, "ωB97M-V_SMD_solvation_energy_kJ_per_mol": -269.7, "CCSD_T1_diagnostic": 0.0066, "B3LYP-D4_zero_point_energy_kJ_per_mol": 0.0, "symmetry_number": 1, "its_clusters_with_outer_waters": [{"hydrogen_bonds_given_to_the_outer_waters": 0, "hydrogen_bonds_taken_from_them": 4, "ωB97M-V_charge_on_them_e": -0.25, "ωB97M-V_chemical_potential_less_that_with_no_outer_waters_kJ_per_mol": -32.2}, {"hydrogen_bonds_given_to_the_outer_waters": 0, "hydrogen_bonds_taken_from_them": 4, "ωB97M-V_charge_on_them_e": -0.27, "ωB97M-V_chemical_potential_less_that_with_no_outer_waters_kJ_per_mol": -30.5}, {"hydrogen_bonds_given_to_the_outer_waters": 0, "hydrogen_bonds_taken_from_them": 4, "ωB97M-V_charge_on_them_e": -0.26, "ωB97M-V_chemical_potential_less_that_with_no_outer_waters_kJ_per_mol": -31.9}]}, {"species": "[TiCl(H₂O)₅]³⁺", "spin": "singlet", "coordination_number": 6, "shape": "octahedral", "opposite_each_other": ["Cl and H₂O", "H₂O and H₂O", "H₂O and H₂O"], "bonds_to_the_centre": [{"donor": "Cl", "B3LYP-D4_lengths_Å": [2.193], "ωB97M-V_bond_orders": [1.22]}, {"donor": "H₂O", "B3LYP-D4_lengths_Å": [1.983, 1.984, 1.996, 2.001, 2.035], "ωB97M-V_bond_orders": [0.56, 0.56, 0.52, 0.52, 0.44]}], "ωB97M-V_charges_e": {"Ti": 1.53, "Cl": -0.19, "H₂O, on average": 0.33}, "most_positive_proton": {"on": "O", "ωB97M-V_charge_e": 0.479, "B3LYP-D4_bond_length_Å": 0.977}, "ωB97M-V_levels_eV": {"highest filled": -12.361, "lowest empty": -2.762}, "ωB97M-V_dipole_D": 14.67, "ωB97M-V_SMD_solvation_energy_kJ_per_mol": -1995.5, "CCSD_T1_diagnostic": 0.0275, "B3LYP-D4_zero_point_energy_kJ_per_mol": 329.8, "symmetry_number": 4, "searched": {"relaxations by the learned potential": 264, "constitutions ranked by DFT": 8, "forms that DFT began to relax": 7}, "other_forms": [{"form": "[TiCl(H₂O)₆]³⁺", "spin": "singlet", "shape": "pentagonal bipyramidal", "donors": {"Cl": 1, "H₂O": 6}, "free_energy_above_it_with_no_outer_waters_kJ_per_mol": {"ωB97M-V": 2.2, "PBE0-D3(BJ)": 5.9, "r²SCAN-D4": -2.0, "LC-ωPBE-D3(BJ)": 7.9}}, {"form": "[TiCl(H₂O)₇]³⁺", "spin": "singlet", "shape": "square antiprismatic", "donors": {"Cl": 1, "H₂O": 7}, "free_energy_above_it_with_no_outer_waters_kJ_per_mol": {"ωB97M-V": 29.9, "PBE0-D3(BJ)": 39.4, "r²SCAN-D4": 25.6, "LC-ωPBE-D3(BJ)": 41.7}}], "B3LYP-D4_harmonic_wavenumbers_cm⁻¹": "84 102 143 154 160 168 175 202 203 210 217 227 248 256 283 300 305 316 338 388 432 449 492 497 503 654 661 672 681 689 1560 1563 1565 1576 1590 3652 3656 3664 3672 3689 3736 3737 3748 3750 3777", "B3LYP-D4_atoms_Å": "Ti 0.000 0.000 0.000; Cl 1.665 0.464 1.350; O -1.375 1.061 0.985; O 1.047 -1.155 -1.256; O -0.508 -1.618 1.028; O 0.365 1.557 -1.172; O -1.555 -0.435 -1.239; H -2.475 -0.139 -1.112; H -0.176 1.748 -1.965; H 0.974 -2.128 -1.264; H -2.022 0.652 1.592; H -1.255 -2.195 0.770; H 1.328 -0.850 -2.140; H -1.506 -1.012 -2.023; H 1.070 2.229 -1.102; H -0.075 -1.999 1.816; H -1.734 1.906 0.654", "forms_compared_with_outer_waters": {"about": "Each is from its own search, and as DFT left it. Their free energies are by ωB97M-V and the learned potential's vibrations, and are unsure by about 10 kJ/mol. ", "forms": [{"form": "[TiCl(H₂O)₅]³⁺", "spin": "singlet", "shape": "octahedral", "donors": {"Cl": 1, "H₂O": 5}, "free_energy_kJ_per_mol": 0}, {"form": "[TiCl(H₂O)₆]³⁺", "spin": "singlet", "shape": "pentagonal bipyramidal", "donors": {"Cl": 1, "H₂O": 6}, "free_energy_kJ_per_mol": 40}]}, "its_clusters_with_outer_waters": [{"hydrogen_bonds_given_to_the_outer_waters": 10, "hydrogen_bonds_taken_from_them": 0, "ωB97M-V_charge_on_them_e": 1.2, "B3LYP-D4_bonds_to_the_centre_Å": {"Cl": [2.267], "H₂O": [1.948, 1.962, 1.99, 1.99, 2.008]}, "ωB97M-V_chemical_potential_less_that_with_no_outer_waters_kJ_per_mol": -166.9}], "the_first_cluster's_B3LYP-D4_atoms_Å": "Ti 0.000 0.000 0.000; Cl 2.205 -0.392 0.354; O -0.183 1.271 1.520; O -0.204 -1.220 -1.559; O -0.490 -1.503 1.162; O 0.378 1.474 -1.217; O -1.954 0.370 -0.278; H -2.590 0.666 0.444; H -0.303 2.236 -1.368; H -0.874 -1.969 -1.474; H -0.293 0.944 2.476; H -1.468 -1.786 1.208; H -0.377 -0.784 -2.466; H -2.478 0.036 -1.068; H 1.266 1.700 -1.663; H -0.021 -1.766 2.037; H -0.748 2.101 1.419; O 0.623 -1.969 3.409; H 0.228 -2.706 3.900; H 0.269 -1.146 3.826; O -3.176 -0.055 3.975; H -3.685 0.301 4.720; H -3.328 -1.030 3.986; O -0.901 -0.156 -3.806; H -1.845 -0.144 -3.534; H -0.638 0.777 -3.862; O 2.615 2.007 -2.372; H 3.245 2.449 -1.779; H 2.492 2.626 -3.110; O -3.476 -2.796 3.811; H -4.329 -3.187 4.060; H -2.807 -3.318 4.283; O -2.179 -2.955 -1.372; H -2.115 -3.883 -1.646; H -2.511 -2.952 -0.447; O -1.272 3.391 -1.446; H -2.048 3.168 -1.984; H -1.600 3.451 -0.516; O -1.863 3.259 1.229; H -2.652 2.708 1.448; H -1.863 4.009 1.845; O -3.595 1.188 1.593; H -3.506 0.722 2.465; H -4.536 1.167 1.365; O -3.223 -0.605 -2.368; H -3.079 -1.559 -2.177; H -4.180 -0.481 -2.459; O -0.522 0.438 3.951; H -1.500 0.288 4.056; H -0.264 1.067 4.643; O -2.965 -2.236 1.193; H -3.190 -2.549 2.103; H -3.498 -1.435 1.058"}], "run_times": ["a search by a learned potential (OrbMol-v2, with a cheap continuum), with single points by B3LYP-D4 in C-PCM water in PySCF, 3 runs (3 to 25 atoms): 18 to 292 s each on 8 vCPUs (AMD EPYC).", "relaxation of the likeliest forms by B3LYP-D4 in C-PCM water, in PySCF, 3 runs (20 to 25 atoms): 126 to 645 s each on 8 vCPUs (AMD EPYC).", "a search by a learned potential (OrbMol-v2, with a cheap continuum), with single points and forces by B3LYP-D4 in C-PCM water in PySCF, 2 runs (23 to 25 atoms): 268 to 283 s each on 8 vCPUs (AMD EPYC).", "relaxation of the likeliest forms by B3LYP-D4 in C-PCM water, in PySCF (3 atoms): 17 s on 4 vCPUs (AMD EPYC).", "vibrations by B3LYP-D4 in C-PCM water, in PySCF (3 atoms): 5 s on 4 vCPUs (AMD EPYC).", "def2-TZVPD single points in PySCF, in four functionals in SMD water, and in ωB97M-V also in C-PCM and a vacuum, 11 runs (1 to 25 atoms): 9 to 979 s each on 4 vCPUs (AMD EPYC).", "vibrations by B3LYP-D4 in C-PCM water, in PySCF, 5 runs (17 to 25 atoms): 207 to 704 s each on 16 vCPUs (AMD EPYC, Intel Xeon).", "a search of outer waters by a learned potential (OrbMol-v2, with a cheap continuum), 9 runs (37 to 61 atoms): 419 to 1,866 s each on 32 vCPUs (AMD EPYC, Intel Xeon).", "relaxation with outer waters by B3LYP-D4 in C-PCM water, in PySCF, 15 runs (37 to 61 atoms): 310 to 1,985 s each on 16 vCPUs (AMD EPYC, Intel Xeon).", "a search of outer waters by a learned potential (OrbMol-v2, with a cheap continuum), with a closed-shell stand-in for the centre, 6 runs (53 to 61 atoms): 927 to 2,207 s each on 32 vCPUs (AMD EPYC, Intel Xeon).", "def2-TZVPD single points in PySCF, in three functionals in SMD water, 5 runs (56 to 61 atoms): 828 to 1,176 s each on 32 vCPUs (AMD EPYC, Intel Xeon).", "vibrations with outer waters by B3LYP-D4 in C-PCM water, in PySCF, 9 runs (37 to 58 atoms): 642 to 3,427 s each on 32 vCPUs (AMD EPYC, Intel Xeon).", "single point by B3LYP-D4 in C-PCM water, in PySCF (1 atoms): 11 s on 4 vCPUs (AMD EPYC).", "def2-TZVPD single points in PySCF, in three functionals in SMD water, 3 runs (37 atoms): 535 to 639 s each on 8 vCPUs (AMD EPYC, Intel Xeon).", "def2-TZVPD single points in PySCF, in three functionals in SMD water (53 atoms): 1,679 s on 16 vCPUs (AMD EPYC)."]}